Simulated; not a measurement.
{"formula": "As2Te2O9", "space_group": "Cc", "property": "band gap under pressure", "method": {"name": "r²SCAN, from cells of slightly less and more volume with the shape and atoms relaxed, at 0 K", "program": "dft", "known_error": "In our tests of r²SCAN on nine mostly stiff crystals without moments, the gap's dE/d ln V was on average 1.0 eV from the measured one and its dE/dP 7 meV per GPa, though a soft crystal's error per GPa can be many times that."}, "notes": ["The slopes leave out spin–orbit coupling, which can change them.", "The remaining notes are on the crystal's structure and ground state.", "The gap in r²SCAN is typically 20 to 30% too narrow, by our tests."], "values": {"gap_slope_with_pressure_meV_per_GPa": 99.1, "gap_slope_with_log_volume_eV": -4.85, "least_direct_gap_slope_with_log_volume_eV": -3.97, "hydrostatic_bulk_modulus_GPa": 48.9}, "structure": {"cell": {"a": 5.562, "b": 14.016, "c": 9.927, "beta": 104.42}, "sites": [["As", "4a", 0, 0.0935, 0], ["As", "4a", 0.0626, 0.1878, 0.586], ["Te", "4a", 0.0276, 0.4645, 0.0559], ["Te", "4a", 0.2635, 0.2079, 0.2923], ["O", "4a", 0.0128, 0.1951, 0.4107], ["O", "4a", 0.0156, 0.2067, 0.9474], ["O", "4a", 0.0345, 0.294, 0.6602], ["O", "4a", 0.0881, 0.0924, 0.1769], ["O", "4a", 0.1932, 0.02, 0.9412], ["O", "4a", 0.2073, 0.4481, 0.4397], ["O", "4a", 0.3555, 0.1456, 0.6459], ["O", "4a", 0.3607, 0.3893, 0.1312], ["O", "4a", 0.483, 0.1121, 0.391]], "relaxed_in": "r²SCAN", "starting_structure": "a guess, made by putting other elements into another crystal's structure, and relaxing or resizing it with learned potentials"}, "ground_state": {"method": "r²SCAN", "program": "dft", "energy_above_hull_meV_per_atom": 9, "band_gap_eV": 3.58, "band_gap_with_spin_orbit_eV": 3.5, "magnetic_order": "none"}, "notes_on_the_results": {"notes": ["With 2% less and more volume (steps of 0.02 in ln V), and the shape and atoms relaxed, the pressure changes by +1.02 and −0.94 GPa, which is a bulk modulus of 48.9 GPa. Each 1% of volume changes a by 0.21%, b by 0.23% and c by 0.50%, and the angles too.", "The r²SCAN gap changes by +95 meV when squeezed and by −99 meV when stretched, so dE/d ln V is −4.85 eV and dE/dP is 99.1 meV per GPa.", "The least direct gap changes by +77 meV when squeezed and by −81 meV when stretched, so its dE/d ln V is −3.97 eV and its dE/dP is 81.1 meV per GPa."]}, "run_times": {"this_property": ["r²SCAN relaxation in a fixed cell, 7 runs (26 atoms, 120 k-points): from 41 s (4 steps) to 83 s (8 steps) on 16 vCPUs (AMD EPYC), summing to 7.4 min.", "r²SCAN single point with band energies, 3 runs (26 atoms, 30 k-points): from 12 s (bands at 30 k-points) to 23 s (bands at 60 k-points) on 16 vCPUs (AMD EPYC), summing to 49 s.", "Together these used 2.2 vCPU-hours."]}}